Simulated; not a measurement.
{"formula": "CeVO4", "space_group": "I4_1/amd", "property": "the elastic constants, and the bulk, shear and Young's moduli", "method": {"name": "small strains, starting from the crystal as relaxed in PBE", "program": "our DFT code", "run_in": "PBE", "as_run": ["Our DFT code strained the relaxed crystal, in PBE."], "by_quantity": ["bulk modulus: PBE, Hill's mean"], "in_general": "The cell is strained slightly along each independent direction, its atoms are relaxed, and the elastic constants are read from the stresses, in the ground state's own method and magnetic order. The moduli are Hill's means for a dense polycrystal at 0 K. They say how a perfect crystal gives at first, and nothing of when it yields or breaks. Our DFT code, VASP or ABINIT gives the forces and stresses, and our own scripts fit the constants to them. Outside our DFT code they also relax the atoms, and they correct VASP's stress for its cutoff.", "caveats": ["The ground state's runs didn't search the filling of the open d or f shell, so a state of lower energy, perhaps with a gap, may have been missed."]}, "notes": ["Our DFT code strained the relaxed crystal, in PBE."], "caution": "Some of these results are doubtful; see the notes after them.", "values": {"bulk_modulus_in_GPa": 98, "shear_modulus_in_GPa": 40, "Young's_modulus_in_GPa": 106}, "structure": {"origin_choice": 2, "cell": {"a": 7.379, "c": 6.47}, "sites": [["Ce", "4a", 0, 0.75, 0.125], ["V", "4b", 0, 0.25, 0.375], ["O", "16h", 0, 0.0691, 0.204]], "relaxed_in": "PBE", "starting_structure": "a measured one from the Crystallography Open Database"}, "notes_on_the_results": {"notes": ["Elastic constants in GPa (atoms relaxed under strains of about 2%, x along a and y in the plane of a and b): C₁₁ = 176, C₁₂ = 21.2, C₁₃ = 64.6, C₃₃ = 270, C₄₄ = 38.4, C₆₆ = 12.2.", "A polycrystal, by Hill's mean: bulk modulus 98.2 GPa, shear modulus 40.2 GPa, Young's modulus 106 GPa, Poisson's ratio 0.32. The crystal is so anisotropic that the mean is only a rough guide, since Reuss's and Voigt's bounds put the shear modulus between 31.1 and 49.3 GPa."]}, "run_times": {"this_calculation": ["Our DFT code, PBE relaxation in a fixed cell for the elastic constants, 5 runs (12 atoms, 11×11×11 k-mesh, spin-polarised): from 48 s (3 steps) to 7.8 min (7 steps) on 16 vCPUs, summing to 17 min."]}}